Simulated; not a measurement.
{"material": "amorphous Mg₀.₉Al₀.₁O₀.₆₄N₀.₂₇ on 4H-SiC", "family": "amorphous insulators on GaN and silicon carbide", "design": {"channel": "4H-SiC", "host": "Mg", "guest": "Al", "share": 0.1, "nitrogen": 0.3}, "what": "one cell of amorphous Mg₀.₉Al₀.₁O₀.₆₄N₀.₂₇", "formula": "Al7Mg63N19O45", "method": "Quenched from the melt with the learned potential PET-MAD, which also gave the vibrations, and relaxed with its cell in r²SCAN (our DFT code). The gap with vibrations is from one snapshot, so its difference from the gap at rest is noisy. A gap is at Γ. It passes over one filled level for every 20 anions, and up to as many empty ones that are spread over fewer than ten atoms. The optical permittivity is from r²SCAN in VASP.", "check_against_measurements": {"summary": "Barriers for holes were compared with 18 photoemission values from three groups, mostly of simple oxides on GaN. A change of insulator within one group's values was 0.63 eV off, against 1.03 eV for predicting no change, but among the metal oxides alone it was hardly better than predicting no change. Barriers for electrons failed the same check (1.6 eV off, no better than no change), and oxynitrides, the interface's own dipole and the other properties are unchecked.", "properties": {"barrier for holes": {"bar": "missed, with an error in a change of 0.63 eV, where 0.5 was allowed and predicting no change gives 1.03", "least_change_taken_as_resolved": "0.65 eV"}}, "failed": {"barrier for electrons": "an error in a change of 1.63 eV, against a bar of 0.50 and 1.60 for predicting no change"}}, "known_limit": "Against 12 measured cases on GaN and SiC, ten of this method's conduction edges were within about 0.8 eV, as often high as low. MgO's was about 3 eV too low, and that of an oxide of Al and Ti 1.5 eV too high. So a change in the barrier for electrons between insulators was no better than predicting none.", "caveats": ["By our own rule, a cell is partly crystallised if its cations' strongest Bragg peak is over half a perfect crystal's. Glassy ones have 0.15 to 0.4 of it, and some lie between.", "The hybrid's gaps of these glasses can miss those of real films by about 2 eV either way. Silica's is 9.9 eV against a measured 8.9 (Afanas'ev and Stesmans, 2000), and MgO's barriers on GaN are 2.3 eV for holes and 0.1 for electrons, against a measured 1.2 and 2.8 (Supardan and colleagues, 2019)."], "quench_ps": 13.8, "partly_crystallised": false, "density_g_cm3": 2.822, "optical_permittivity_zz": 3.548, "gap_ev": {"r2scan": 2.157, "hse06": 2.829, "dielectric_dependent_pbe0": 3.795, "dielectric_dependent_pbe0_with_vibrations": 3.71}, "cations": {"Al": {"anions_around": 3.857, "median_bond_angstrom": 1.812}, "Mg": {"anions_around": 4.302, "median_bond_angstrom": 2.058}}, "largest_force_left_ev_angstrom": 0.054, "structure_from_learned_potential": {"lattice_angstrom": [[11.708, 0.0, 0.0], [0.0, 11.708, 0.0], [0.0, 0.0, 11.708]], "sites_fractional": [["O", 0.3506, 0.8219, 0.6665], ["O", 0.09, 0.5143, 0.0014], ["O", 0.9547, 0.0379, 0.5206], ["Mg", 0.7724, 0.4891, 0.0858], ["O", 0.4152, 0.9989, 0.3044], ["Mg", 0.3973, 0.2802, 0.8025], ["Mg", 0.2837, 0.5241, 0.2029], ["Mg", 0.9686, 0.7823, 0.9343], ["Mg", 0.1112, 0.9904, 0.5742], ["Mg", 0.4179, 0.9173, 0.1536], ["O", 0.5235, 0.7873, 0.1878], ["Mg", 0.7956, 0.9971, 0.1682], ["Mg", 0.571, 0.5652, 0.7041], ["O", 0.8695, 0.9931, 0.011], ["Mg", 0.3974, 0.5587, 0.9296], ["Mg", 0.5035, 0.1186, 0.2395], ["O", 0.2722, 0.3691, 0.1372], ["Al", 0.651, 0.2626, 0.1456], ["N", 0.8376, 0.4207, 0.8823], ["Mg", 0.4049, 0.0726, 0.9237], ["Al", 0.7699, 0.9087, 0.9238], ["O", 0.481, 0.1247, 0.7887], ["O", 0.3465, 0.6152, 0.0754], ["O", 0.5344, 0.3124, 0.4548], ["O", 0.8734, 0.7858, 0.5907], ["Mg", 0.9331, 0.3645, 0.4797], ["N", 0.6682, 0.1099, 0.1967], ["O", 0.1021, 0.3337, 0.8364], ["Mg", 0.2318, 0.7515, 0.5779], ["O", 0.9518, 0.2576, 0.0561], ["O", 0.6291, 0.9555, 0.9308], ["O", 0.2651, 0.5056, 0.8266], ["Mg", 0.0508, 0.5462, 0.6139], ["Mg", 0.2312, 0.3891, 0.9629], ["Mg", 0.5047, 0.6229, 0.1406], ["O", 0.3572, 0.9319, 0.8621], ["Mg", 0.398, 0.7468, 0.2975], ["N", 0.7341, 0.6031, 0.7217], ["Mg", 0.9658, 0.3175, 0.727], ["Mg", 0.4048, 0.2854, 0.0649], ["Mg", 0.9278, 0.7798, 0.2066], ["Mg", 0.8586, 0.6003, 0.8442], ["Mg", 0.9954, 0.3869, 0.955], ["N", 0.6395, 0.2451, 0.9807], ["O", 0.3029, 0.2274, 0.3814], ["Al", 0.0333, 0.6005, 0.1143], ["Mg", 0.4118, 0.1939, 0.5189], ["N", 0.6005, 0.3875, 0.7355], ["O", 0.0557, 0.7473, 0.0677], ["O", 0.9636, 0.1551, 0.764], ["N", 0.1543, 0.1234, 0.1845], ["N", 0.4703, 0.6687, 0.8137], ["Mg", 0.3224, 0.5784, 0.4572], ["O", 0.4276, 0.3938, 0.9377], ["Mg", 0.9541, 0.0235, 0.8622], ["N", 0.6278, 0.5717, 0.0292], ["Al", 0.3691, 0.7883, 0.8192], ["Mg", 0.8417, 0.5578, 0.3181], ["Mg", 0.4106, 0.3562, 0.3301], ["Mg", 0.63, 0.9998, 0.7658], ["Mg", 0.9937, 0.7313, 0.4666], ["O", 0.7138, 0.9699, 0.4143], ["Mg", 0.1409, 0.1662, 0.8136], ["O", 0.1041, 0.0518, 0.9521], ["N", 0.7931, 0.7549, 0.925], ["O", 0.0896, 0.8198, 0.5874], ["Mg", 0.1747, 0.2884, 0.2492], ["O", 0.6113, 0.8701, 0.66], ["O", 0.4457, 0.0671, 0.0815], ["Mg", 0.6092, 0.0793, 0.0334], ["Mg", 0.8086, 0.2687, 0.9696], ["Mg", 0.9051, 0.2806, 0.2284], ["N", 0.9613, 0.5605, 0.4619], ["N", 0.3344, 0.3135, 0.6351], ["Mg", 0.3468, 0.5807, 0.6991], ["Mg", 0.6309, 0.8561, 0.3076], ["O", 0.8356, 0.3812, 0.6322], ["Mg", 0.7635, 0.1222, 0.3513], ["N", 0.6878, 0.127, 0.6516], ["Mg", 0.4827, 0.4011, 0.5897], ["O", 0.031, 0.3425, 0.3289], ["Mg", 0.182, 0.9242, 0.8447], ["Mg", 0.8005, 0.5807, 0.5524], ["Mg", 0.4971, 0.7647, 0.5978], ["Mg", 0.9953, 0.0992, 0.0998], ["Mg", 0.6788, 0.3823, 0.3568], ["N", 0.7551, 0.3632, 0.197], ["O", 0.1334, 0.5944, 0.226], ["O", 0.794, 0.2699, 0.4253], ["N", 0.2883, 0.2056, 0.9389], ["Mg", 0.2673, 0.079, 0.3078], ["O", 0.515, 0.7933, 0.4276], ["O", 0.2828, 0.7533, 0.4216], ["N", 0.006, 0.6426, 0.7645], ["O", 0.1914, 0.9853, 0.4207], ["Al", 0.7512, 0.4404, 0.7461], ["Mg", 0.6109, 0.0016, 0.5446], ["O", 0.2521, 0.4478, 0.3776], ["Mg", 0.5548, 0.6131, 0.4214], ["Mg", 0.2302, 0.739, 0.0669], ["Mg", 0.6291, 0.6795, 0.8927], ["Mg", 0.1409, 0.6101, 0.8642], ["Mg", 0.2168, 0.328, 0.4973], ["O", 0.4308, 0.5756, 0.2994], ["Mg", 0.168, 0.8353, 0.3217], ["O", 0.0227, 0.8792, 0.8107], ["Mg", 0.0887, 0.5014, 0.3553], ["N", 0.9922, 0.8506, 0.3452], ["O", 0.7677, 0.8378, 0.1968], ["N", 0.8819, 0.6089, 0.1568], ["Mg", 0.8546, 0.0796, 0.6571], ["O", 0.4409, 0.033, 0.5493], ["O", 0.5045, 0.2873, 0.2032], ["O", 0.2141, 0.5866, 0.5979], ["N", 0.7045, 0.5437, 0.4138], ["O", 0.8072, 0.955, 0.7823], ["Mg", 0.3748, 0.9201, 0.446], ["Al", 0.9941, 0.7823, 0.696], ["Al", 0.2045, 0.1271, 0.0405], ["O", 0.2799, 0.8322, 0.1935], ["Mg", 0.7386, 0.71, 0.0933], ["Mg", 0.7043, 0.2753, 0.568], ["O", 0.0751, 0.3722, 0.5964], ["Mg", 0.7511, 0.7896, 0.7049], ["Mg", 0.3671, 0.0092, 0.6991], ["Mg", 0.8616, 0.9081, 0.4639], ["N", 0.4639, 0.5791, 0.5696], ["O", 0.2345, 0.7526, 0.8892], ["O", 0.9075, 0.099, 0.251], ["O", 0.1985, 0.0389, 0.7122], ["Mg", 0.0258, 0.0276, 0.3535], ["Mg", 0.6205, 0.2206, 0.7874], ["Mg", 0.2012, 0.3951, 0.7137], ["Mg", 0.5936, 0.4136, 0.9353]]}, "structure_after_r2scan": {"lattice_angstrom": [[11.841, 0.045, 0.144], [0.045, 11.705, -0.156], [0.144, -0.156, 11.494]], "sites_fractional": [["O", 0.3496, 0.8243, 0.6668], ["O", 0.0959, 0.5091, 0.0049], ["O", 0.9559, 0.0409, 0.5304], ["Mg", 0.7787, 0.4802, 0.0636], ["O", 0.423, 0.005, 0.3067], ["Mg", 0.3921, 0.2754, 0.8026], ["Mg", 0.2805, 0.5259, 0.2036], ["Mg", 0.9671, 0.7804, 0.9332], ["Mg", 0.11, 0.9879, 0.5745], ["Mg", 0.4276, 0.9209, 0.153], ["O", 0.5253, 0.7842, 0.1845], ["Mg", 0.7926, 0.9963, 0.1734], ["Mg", 0.5757, 0.5637, 0.6934], ["O", 0.8685, 0.9895, 0.0142], ["Mg", 0.3988, 0.5556, 0.9271], ["Mg", 0.5091, 0.1308, 0.2457], ["O", 0.2732, 0.3676, 0.142], ["Al", 0.661, 0.2729, 0.142], ["N", 0.8448, 0.4239, 0.8799], ["Mg", 0.4051, 0.0719, 0.9294], ["Al", 0.7686, 0.9085, 0.9262], ["O", 0.4802, 0.1241, 0.7925], ["O", 0.3459, 0.6161, 0.0759], ["O", 0.5267, 0.309, 0.4452], ["O", 0.8742, 0.784, 0.5902], ["Mg", 0.9314, 0.3692, 0.4806], ["N", 0.6729, 0.1209, 0.1983], ["O", 0.1029, 0.3281, 0.8381], ["Mg", 0.2315, 0.7512, 0.5805], ["O", 0.947, 0.2539, 0.055], ["O", 0.6295, 0.9576, 0.9346], ["O", 0.2659, 0.5039, 0.8301], ["Mg", 0.0523, 0.5476, 0.6157], ["Mg", 0.2304, 0.3904, 0.9686], ["Mg", 0.5059, 0.6177, 0.1361], ["O", 0.3536, 0.9328, 0.8677], ["Mg", 0.3973, 0.7451, 0.2932], ["N", 0.7356, 0.6036, 0.7206], ["Mg", 0.9664, 0.321, 0.7319], ["Mg", 0.4042, 0.2827, 0.0656], ["Mg", 0.9225, 0.7782, 0.2088], ["Mg", 0.8597, 0.6021, 0.8427], ["Mg", 0.9956, 0.3859, 0.962], ["N", 0.6543, 0.2482, 0.9741], ["O", 0.3018, 0.2282, 0.3767], ["Al", 0.0357, 0.6021, 0.1147], ["Mg", 0.4086, 0.1918, 0.5126], ["N", 0.6067, 0.3868, 0.7284], ["O", 0.0598, 0.7448, 0.0627], ["O", 0.9248, 0.1694, 0.7939], ["N", 0.1487, 0.1194, 0.1918], ["N", 0.4701, 0.669, 0.8108], ["Mg", 0.3218, 0.5783, 0.4557], ["O", 0.429, 0.3891, 0.9363], ["Mg", 0.9523, 0.0241, 0.8656], ["N", 0.63, 0.5669, 0.0222], ["Al", 0.3693, 0.789, 0.8204], ["Mg", 0.8268, 0.5338, 0.2963], ["Mg", 0.4077, 0.3617, 0.323], ["Mg", 0.6292, 0.9994, 0.7683], ["Mg", 0.9941, 0.7292, 0.4608], ["O", 0.7157, 0.9682, 0.4126], ["Mg", 0.1524, 0.1667, 0.824], ["O", 0.1006, 0.0538, 0.9538], ["N", 0.7916, 0.7554, 0.9221], ["O", 0.0889, 0.8177, 0.5848], ["Mg", 0.1744, 0.2864, 0.2545], ["O", 0.6108, 0.8678, 0.6605], ["O", 0.451, 0.0768, 0.0861], ["Mg", 0.6134, 0.0885, 0.0338], ["Mg", 0.8254, 0.2488, 0.9332], ["Mg", 0.8992, 0.2795, 0.2297], ["N", 0.9613, 0.5589, 0.4654], ["N", 0.3341, 0.3113, 0.6359], ["Mg", 0.3473, 0.5782, 0.6997], ["Mg", 0.6305, 0.8511, 0.309], ["O", 0.8407, 0.3734, 0.6343], ["Mg", 0.7606, 0.1244, 0.3564], ["N", 0.685, 0.1242, 0.6503], ["Mg", 0.4818, 0.3963, 0.5878], ["O", 0.0274, 0.343, 0.3258], ["Mg", 0.1795, 0.9227, 0.8467], ["Mg", 0.8031, 0.5945, 0.5459], ["Mg", 0.4961, 0.7638, 0.5995], ["Mg", 0.9906, 0.0974, 0.1016], ["Mg", 0.6715, 0.3814, 0.3631], ["N", 0.7574, 0.3783, 0.2025], ["O", 0.1314, 0.5999, 0.2295], ["O", 0.7915, 0.2741, 0.4249], ["N", 0.2852, 0.2026, 0.943], ["Mg", 0.2703, 0.0756, 0.305], ["O", 0.5114, 0.7927, 0.4269], ["O", 0.2816, 0.7499, 0.4197], ["N", 0.008, 0.647, 0.7694], ["O", 0.1957, 0.9844, 0.4218], ["Al", 0.7548, 0.4426, 0.7447], ["Mg", 0.6088, 0.9999, 0.5449], ["O", 0.2479, 0.4487, 0.3769], ["Mg", 0.552, 0.6114, 0.4176], ["Mg", 0.2328, 0.7432, 0.0667], ["Mg", 0.6304, 0.6753, 0.8872], ["Mg", 0.1415, 0.6118, 0.8683], ["Mg", 0.2191, 0.3316, 0.4984], ["O", 0.4297, 0.5717, 0.2963], ["Mg", 0.1691, 0.8349, 0.3229], ["O", 0.022, 0.8816, 0.8112], ["Mg", 0.0852, 0.5007, 0.3541], ["N", 0.9941, 0.8533, 0.3438], ["O", 0.7652, 0.8356, 0.1969], ["N", 0.8832, 0.6076, 0.1467], ["Mg", 0.8479, 0.0812, 0.6657], ["O", 0.4407, 0.0338, 0.5516], ["O", 0.5098, 0.297, 0.1959], ["O", 0.2152, 0.5871, 0.6022], ["N", 0.7028, 0.5463, 0.4158], ["O", 0.8062, 0.9531, 0.7822], ["Mg", 0.3761, 0.921, 0.446], ["Al", 0.9932, 0.7827, 0.6955], ["Al", 0.1991, 0.1264, 0.0455], ["O", 0.2855, 0.84, 0.193], ["Mg", 0.7389, 0.705, 0.0901], ["Mg", 0.7112, 0.275, 0.5763], ["O", 0.0778, 0.3726, 0.5993], ["Mg", 0.7513, 0.7912, 0.7078], ["Mg", 0.3651, 0.0091, 0.7016], ["Mg", 0.8647, 0.9121, 0.4646], ["N", 0.4617, 0.5747, 0.566], ["O", 0.235, 0.7534, 0.8874], ["O", 0.9052, 0.0973, 0.2556], ["O", 0.1954, 0.039, 0.7144], ["Mg", 0.0293, 0.0309, 0.3485], ["Mg", 0.6172, 0.2212, 0.7873], ["Mg", 0.2005, 0.3944, 0.7172], ["Mg", 0.5929, 0.4109, 0.9323]]}, "run_times": ["r²SCAN and HSE06 on the channel's crystal in our DFT code (8 atoms): 8 s on 16 vCPUs (Intel Xeon).", "melt, quench and vibrations of the glass with PET-MAD, 6 runs (134 atoms): 2,423 to 3,754 s each on 4 vCPUs (AMD EPYC).", "r²SCAN relaxation of the glass in our DFT code, 6 runs (134 atoms): 87 to 410 s each on 16 vCPUs (AMD EPYC, Intel Xeon).", "levels of the glass in our DFT code, once with HSE06 and twice with dielectric-dependent PBE0, 6 runs (134 atoms): 438 to 1,055 s each on 16 vCPUs (Intel Xeon).", "melt and quench of the insulator on the channel with PET-MAD, 10 runs (312 atoms): 592 to 1,809 s each on 16 vCPUs (AMD EPYC, Intel Xeon).", "r²SCAN relaxation of the stack in our DFT code, 10 runs (408 atoms): 209 to 446 s each on 16 vCPUs (AMD EPYC, Intel Xeon)."]}